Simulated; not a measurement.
{"formula": "LiN3·H2O", "space_group": "P6_3/mcm", "property": "lattice thermal conductivity", "of": {"temperature_K": 300}, "method": {"name": "harmonic phonons by finite displacements in r²SCAN", "program": "Our DFT code for the forces and phonopy 4.13 for the interpolation, with our own scripts for the force constants and sums", "known_error": "In our tests of r²SCAN, 11 of 136 crystals with a measured structure had an imaginary mode, and in 7 crystals whose lowest mode was at 20i to 73i cm⁻¹, VASP's lay within 9 cm⁻¹ of it."}, "notes": ["The remaining notes are on the crystal's structure and ground state.", "r²SCAN makes azides too stable beside N₂. So an azide can seem stable though the real one would release energy by giving off N₂.", "The gap in r²SCAN is typically 20 to 30% too narrow, by our tests."], "caution": "Some of these results are doubtful; see the notes after them.", "structure": {"cell": {"a": 9.173, "c": 5.496}, "sites": [["Li", "2b", 0, 0, 0], ["Li", "4d", "1/3", "2/3", 0], ["O", "6g", 0.1782, 0, 0.25], ["N", "6g", 0.5952, 0, 0.25], ["N", "12j", 0.1475, 0.671, 0.25], ["H", "12j", 0.0987, 0.2908, 0.25]], "relaxed_in": "r²SCAN", "starting_structure": "a measured one from the Crystallography Open Database"}, "values": {"conductivity_W_per_m_K": null}, "ground_state": {"method": "r²SCAN", "program": "our DFT code", "energy_above_hull_meV_per_atom": 230, "magnetic_order": "none"}, "notes_on_the_results": {"notes": ["No conductivity was calculated, since the Boltzmann equation needs every phonon to be real.", "There are imaginary modes at 1 of the 4 wavevectors that were calculated. The lowest calculated mode is 47i cm⁻¹ at Γ. It has 86% of its kinetic energy on N and 13% on O, and moves the atoms mostly perpendicular to c. N moves furthest. So the crystal would distort at 0 K, unless zero-point motion prevents it. Heat can make such a structure stable, which harmonic phonons can't show."]}, "run_times": {"this_property": ["Our DFT code, r²SCAN single point (42 atoms, 72 k-points): 21 s on 4 vCPUs (AMD EPYC).", "Our DFT code, r²SCAN single point, 61 runs: from 9 s (42 atoms, 72 k-points) to 38 s (84 atoms, 36 k-points) on 16 vCPUs, summing to 23 min.", "Our DFT code, r²SCAN DFPT permittivity and Born charges with their ground state (42 atoms, 45 k-points, further k-points of its own for the field's response): 19 s on 16 vCPUs (AMD EPYC).", "phonopy, phonon spectrum and thermal properties from given force constants (42 atoms): 11 s on 4 vCPUs (AMD EPYC).", "phonopy, phonon density of states from given force constants (42 atoms): 6 s on 4 vCPUs (AMD EPYC).", "Together these used 6.2 vCPU-hours."]}}